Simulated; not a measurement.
{"formula": "Cu4OF5", "space_group": "P2/c", "property": "altermagnetism and spin splitting", "method": {"name": "r²SCAN+U (U = 3 eV on Cu)", "program": "dft", "known_error": "Its classing of a given order agreed with a second analysis for all 137 antiferromagnets in our tests, so it is as sure as the calculated order and structure."}, "notes": ["These values belong to the calculated collinear order, which may well not be the real one, and another order would have others.", "The remaining notes are on the crystal's structure and ground state.", "In our tests on five chlorides and bromides, the gap in r²SCAN with a U was up to 1.5 eV too narrow. We have tested no fluoride, whose gap may be several eV too narrow.", "r²SCAN+U can choose the wrong magnetic order, or give one to a crystal that really has none.", "With a U, an order of the d orbitals can distort a crystal far more than it really does."], "caution": "Some of these results are doubtful; see the notes after them.", "values": {"is_altermagnet": false, "largest_spin_moment_within_a_sphere_μB": 0.67, "best_other_order_less_best_altermagnet_meV_per_magnetic_atom": null}, "structure": {"cell": {"a": 6.716, "b": 5.046, "c": 8.846, "beta": 129.71}, "sites": [["Cu", "4g", 0.2308, 0.0497, 0.4553], ["Cu", "4g", 0.2343, 0.4896, 0.2382], ["O", "2e", 0, 0.3009, 0.25], ["F", "2f", 0.5, 0.6768, 0.25], ["F", "4g", 0.0025, 0.2334, 0.931], ["F", "4g", 0.4927, 0.2199, 0.4203]], "relaxed_in": "r²SCAN+U (U = 3 eV on Cu)", "starting_structure": "a calculated one from the Alexandria database"}, "ground_state": {"method": "r²SCAN+U", "program": "dft", "energy_above_hull_meV_per_atom": 81, "magnetic_order": "antiferromagnetic", "kind_of_order_is_decided_in_this_method": false}, "notes_on_the_results": {"notes": ["In the calculated order, spins are parallel out to 3.21 Å, and opposed in half of the Cu2–Cu2 pairs at 3.28 Å and in none of the Cu1–Cu2 pairs at 3.28 Å. An element's sites are numbered as they come in the structure. The real crystal's pattern can be another.", "It isn't an altermagnet, since a translation takes one spin's atoms to the other's, which makes the two spins' bands the same at every k-point. Of the orders that were searched, the best altermagnet lies within 4 meV per Cu of it, which is too close to rank. That compares the best order of each sort on the structure and k-points of the search's rougher runs, and so leaves out what each gains by relaxing.", "The remaining notes are on the crystal's structure and ground state.", "The crystal's relaxation began in space group Pmmn with 20 atoms in the primitive cell, and didn't keep that symmetry.", "The magnetic order is undecided, since the lowest states are too close to rank with confidence."]}}